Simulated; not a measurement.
{"formula": "Ba2MnZrTe5", "space_group": "Cmc2_1", "property": "relaxed structure and formation energy", "method": {"name": "r²SCAN+rVV10", "program": "dft"}, "notes": ["A learned potential took the relaxation's first steps, and DFT finished it. No distortion of lower symmetry was looked for, except any that an order of spins or orbitals brings, so the crystal may be unstable against one.", "The values with spin–orbit coupling rest on a further run, with no atom moved and the spins started along c. All the others leave it out.", "The hull is built from a list of measured and predicted phases of these elements, in the same method. Most of those were relaxed by a learned potential and then loosely by DFT, which in a few left the potential's cell as it was.", "In our tests the cohesive energies of 22 transition metals missed by 0.4 eV per atom on average, and a compound carries its elements' errors in proportion.", "A label such as Ba1 counts that element's sites, in the structure's order.", "The formation energy is relative to bcc Ba, antiferromagnetic δ-Mn (lower in r²SCAN+rVV10 than its usual form), ω-Zr (lower in r²SCAN+rVV10 than its usual form) and trigonal Te.", "Our list of phases has no other structure of this formula, so none was compared.", "Its gap is called direct or indirect in the zone of the magnetic cell, which is twice as large as the crystal's primitive cell and folds its bands.", "Its band edges weren't searched for again with spin–orbit coupling, so its gap with that may be too wide. Its two gaps alone don't show whether spin–orbit coupling has inverted the bands.", "Without a U, the gap in r²SCAN+rVV10 of a compound with moments on an open d shell can be several times too narrow.", "With spin–orbit coupling a gap in r²SCAN+rVV10 is usually too narrow, unless the bands are inverted, so it needn't be nearer the real one than the gap without.", "r²SCAN+rVV10 can choose the wrong magnetic order, or give one to a crystal that really has none."], "caution": "Some of these results are doubtful; see the notes after them.", "structure": {"cell": {"a": 4.458, "b": 19.893, "c": 13.896}, "sites": [["Ba", "4a", 0, 0.1243, 0], ["Ba", "4a", 0, 0.1151, 0.3728], ["Mn", "4a", 0, 0.4334, 0.1228], ["Zr", "4a", 0, 0.2033, 0.704], ["Te", "4a", 0, 0.057, 0.7318], ["Te", "4a", 0, 0.3024, 0.0565], ["Te", "4a", 0, 0.2897, 0.3422], ["Te", "4a", 0, 0.3475, 0.6891], ["Te", "4a", 0, 0.4998, 0.9579]], "relaxed_in": "r²SCAN+rVV10", "before_relaxation": {"source": "a calculated one from the Alexandria database", "space_group": "Cmc2_1", "cell": {"a": 4.659, "b": 19.905, "c": 13.209}, "sites": [["Ba", "4a", 0, 0.112, 0], ["Ba", "4a", 0, 0.1199, 0.374], ["Mn", "4a", 0, 0.4003, 0.1609], ["Zr", "4a", 0, 0.2011, 0.6814], ["Te", "4a", 0, 0.0523, 0.7269], ["Te", "4a", 0, 0.2931, 0.0337], ["Te", "4a", 0, 0.3092, 0.3215], ["Te", "4a", 0, 0.3458, 0.6887], ["Te", "4a", 0, 0.4825, 0.9949]]}}, "values": {"formation_energy_eV_per_atom": -1.398, "energy_above_hull_meV_per_atom": 32, "cohesive_energy_eV_per_atom": 4.33, "band_gap_eV": 0.38, "gap_is_direct": false, "least_direct_gap_eV": 0.44, "density_g_per_cm3": 5.71, "volume_Å3_per_atom": 34.23, "magnetic_order": "antiferromagnetic", "kind_of_order_is_decided_in_this_method": true, "net_moment_μB_per_formula_unit": 0.0, "formation_energy_with_spin_orbit_eV_per_atom": -1.391, "band_gap_with_spin_orbit_eV": 0.21, "dimensions_of_bonding": 3, "is_polar": true, "nearest_neighbours_Å": {"Mn–Te": 2.65, "Zr–Te": 2.88, "Ba–Te": 3.38}, "neighbours": {"Ba1": "8 Te at 3.38 to 3.96 Å", "Ba2": "8 Te at 3.40 to 3.95 Å", "Mn": "4 Te (1 at 2.65, 2 at 2.70 and 1 at 2.76 Å) [MnTe₄ tetrahedron, angles 100 to 117°]", "Zr": "6 Te at 2.88 to 3.03 Å [ZrTe₆ octahedron, angles 83 to 98°]", "Te1": "2 Mn at 2.70 Å, 1 Zr at 2.93 Å and 2 Ba at 3.95 and 3.96 Å", "Te2": "1 Mn at 2.76 Å, 2 Zr at 3.03 Å and 3 Ba (1 at 3.63 and 2 at 3.77 Å)", "Te3": "2 Zr at 2.95 Å (98° apart) and 3 Ba (1 at 3.50 and 2 at 3.56 Å)", "Te4": "1 Zr at 2.88 Å and 4 Ba (2 at 3.47 and 2 at 3.49 Å)", "Te5": "1 Mn at 2.65 Å and 4 Ba (2 at 3.38 and 2 at 3.40 Å)"}, "shortest_distances_of_other_pairs_Å": {"Mn–Zr": 3.69}, "lowest_mixture_of_other_formulas": [{"formula": "Ba2MnTe3", "space_group": "Pnma", "share_of_atoms": 0.667, "formation_energy_eV_per_atom": -1.617, "structure_is_from": "the Materials Project"}, {"formula": "ZrTe2", "space_group": "P-3m1", "share_of_atoms": 0.333, "formation_energy_eV_per_atom": -1.057, "structure_is_from": "the Materials Project"}], "energy_above_that_mixture_meV_per_atom": 32}, "notes_on_the_results": {"notes": ["The crystal's relaxation moved far from the starting structure.", "Through its 8 Te, Ba1 shares faces with 3 Ba and 1 Zr, edges with 3 Ba and 2 Zr, and corners with 4 Ba, 5 Mn and 2 Zr. Through its 8 Te, Ba2 shares faces with 3 Ba, edges with 3 Ba, 2 Mn and 3 Zr, and corners with 4 Ba, 2 Mn and 3 Zr. Through its 4 Te, Mn shares edges with 2 Ba and 2 Zr, and corners with 7 Ba and 2 Mn (Mn–Te–Mn 111°). Through its 6 Te, Zr shares a face with 1 Ba, edges with 5 Ba, 2 Mn and 2 Zr, and corners with 5 Ba."], "on_the_method": {"known_error": "On compounds with a large volume per atom in our tests, it missed measured formation enthalpies by 0.06 eV per atom and volumes by 1.7% on average. Its competing phases and elements may have used any of our builds. Put on one zero, their energies agreed within 0.13 meV per atom in nine of ten, but about one magnetic run in fifty ended in another state."}}, "run_times": {"relaxation_and_ground_state": ["The learned potential PET-OMat, first guess at the structure, which DFT may not use (18 atoms): 10 s on 4 vCPUs (AMD EPYC).", "r²SCAN+rVV10 single point (18 atoms, 20 k-points, spin-polarised): 39 s on 4 vCPUs (Intel Xeon).", "r²SCAN+rVV10 single point, 11 runs (spin-polarised): from 25 s (18 atoms, 80 k-points, light settings) to 2.5 min (36 atoms, 80 k-points) on 16 vCPUs (AMD EPYC), summing to 13 min.", "r²SCAN+rVV10 relaxation, 2 runs (spin-polarised): 2.0 min (36 atoms, 20 k-points, 5 steps) and 2.2 min (18 atoms, 81 k-points, 11 steps) on 16 vCPUs (AMD EPYC).", "r²SCAN+rVV10 single point with band energies, 4 runs (36 atoms, spin-polarised): from 74 s (12 k-points, bands at 12 k-points) to 5.8 min (80 k-points, bands at 58 k-points) on 16 vCPUs (AMD EPYC), summing to 14 min.", "r²SCAN+rVV10+SOC single point with band energies (36 atoms, 12 k-points, bands at 12 k-points): 2.7 min on 16 vCPUs (AMD EPYC).", "Together these used 8.9 vCPU-hours."]}}